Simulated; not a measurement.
{"formula": "SrPdAsO6", "space_group": "P312", "property": "a calculation that gave no result", "of": {"calculation": "the phonons' Boltzmann equation", "settings": {"functional": "r2SCAN", "temperature": 300, "grain": 100}}, "method": {"name": "the phonons' Boltzmann equation, for the crystal as relaxed in r²SCAN", "program": "dft"}, "notes": ["The remaining notes are on the crystal's structure and ground state.", "Without a U, r²SCAN can turn an insulating oxide or halide with moments into a metal.", "r²SCAN can give a metal moments that are too large, or that the real one lacks, and can choose the wrong order."], "caution": "The crystal's structure or ground state is in some doubt; see the notes after the results.", "structure": {"cell": {"a": 5.03, "c": 5.432}, "sites": [["Sr", "1a", 0, 0, 0], ["Pd", "1d", "1/3", "2/3", 0.5], ["As", "1f", "2/3", "1/3", 0.5], ["O", "6l", 0.3853, 0.0206, 0.6939]], "relaxed_in": "r²SCAN", "starting_structure": "a calculated one from the Alexandria database"}, "ground_state": {"method": "r²SCAN", "program": "dft", "energy_above_hull_meV_per_atom": 96, "magnetic_order": "ferromagnetic", "kind_of_order_is_decided_in_this_method": false}, "notes_on_the_results": {"notes": ["The conductivity isn't settled, since in 1 of the first 2 pairs of displaced supercells the electrons settled with other magnetic moments than the crystal's at rest. The supercells have other k-points and another smearing than the ground state, which can change a metal's moments too.", "The remaining notes are on the crystal's structure and ground state.", "The magnetic order is undecided, since the lowest states are too close to rank with confidence.", "The Pd ions lie on a symmetry axis and, by a rough count from the net moment, may have their d level partly filled. Uniform strains that split it led to no clearly lower state, but no run started from a Jahn–Teller distortion that alternates from ion to ion. So r²SCAN could have missed a gap that needs such a distortion, or an order of the orbitals or charges."]}, "run_times": {"this_calculation": ["Drawing of randomly displaced supercells: 2 s on 4 vCPUs (AMD EPYC).", "r²SCAN single point, 4 runs (spin-polarised): from 24 s (27 atoms, 4×4×4 k-mesh) to 84 s (45 atoms, 50 k-points) on 16 vCPUs, summing to 3.2 min.", "Together these used 52 vCPU-minutes."]}}